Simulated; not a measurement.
{"formula": "Sr6Zn5Al", "space_group": "Cmmm", "property": "Bader charges", "method": {"name": "r²SCAN, with Bader's analysis of the density", "program": "our DFT code", "known_error": "In our tests on over 100 crystals, our DFT code's and VASP's mean charges of an element differed by 0.01 e in the median, and by about 0.3 e at most, in perchlorates, where our DFT code's match a calculation with all the electrons."}, "notes": ["Sites are numbered by element in the order of the structure's list, and are given only where an element's atoms differ by 0.05 e or more.", "A Bader charge is not an oxidation state: in a salt it's usually smaller, and in an alloy it also counts how the atoms share the space.", "Our own script averages the atoms' charges, and gives any maximum of the density on a bond between two like atoms of a non-metal or metalloid to those atoms.", "Electrons between the atoms, as in an electride, count as an atom's unless the density has a maximum there."], "structure": {"cell": {"a": 5.495, "b": 16.553, "c": 7.826}, "sites": [["Sr", "4k", 0, 0, 0.2462], ["Sr", "8n", 0, 0.3322, 0.2497], ["Zn", "2b", 0.5, 0, 0], ["Zn", "4i", 0, 0.1674, 0], ["Zn", "4j", 0, 0.1605, 0.5], ["Al", "2c", 0.5, 0, 0.5]], "relaxed_in": "r²SCAN", "starting_structure": "a calculated one from the Alexandria database"}, "values": {"mean_charges_e": {"Sr": 1.24, "Zn": -1.19, "Al": -1.46}, "charges_of_unlike_sites_e": {"Zn1": -1.14, "Zn2": -1.25, "Zn3": -1.16}, "mean_basin_volumes_Å3": {"Sr": 22.0, "Zn": 36.5, "Al": 41.5}}, "ground_state": {"method": "r²SCAN", "program": "our DFT code", "energy_above_hull_meV_per_atom": 54, "magnetic_order": "none"}, "run_times": {"this_property": ["Our DFT code, r²SCAN single point with Bader charges (12 atoms, 270 k-points): 8 s on 16 vCPUs (AMD EPYC)."]}}